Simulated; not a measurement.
{"material": "amorphous Nb₆₅La₁₈Bi₁₂Si₅ oxide", "family": "optical oxide films and glasses", "design": {"base": "Nb", "second": "Si", "second_percent": 5, "third": "La", "third_percent": 18, "fourth": "Bi", "fourth_percent": 12}, "nominal_atomic_percent": {"Bi": 3.78, "La": 5.67, "Nb": 20.47, "O": 68.5, "Si": 1.57}, "method": "One cell of this glass, which learned potentials quenched from the melt and DFT then relaxed. One cell's values scatter about the glass's. Springs kept the hot anions from pairing. So fast a quench leaves more disorder than a real glass has, and the composition may really crystallise or unmix. VASP then calculated the cells in r²SCAN+rVV10 at one k-point, without spin. A cell counts as relaxed if no force is over 0.15 eV/Å. A learned potential proposes how the ions follow a strain or a field, and directions in which it slides are pinned. That can leave one cell's modulus a fifth too high. The moduli are Voigt's averages, an upper bound. Neighbours are counted within 1.32 times the cation's usual distance to its three nearest anions, and their means are over the cations. The mean bond length averages each kind of bond's median. The formation energy is from the elements' crystals and molecules, whose runs had their own cutoff and k-meshes, with no correction. The electrons' responses are plain r²SCAN's. The spectrum is of independent electrons on a finer mesh, with the empty bands raised by HSE06's shift. Tauc's line is fitted where α is 30,000 to 200,000 per cm, and no gap is given where it ends well below the cells' lowest transitions. The index is at 633 nm, from ε∞ in a finite field, with that spectrum's dispersion.", "check_against_measurements": {"summary": "Against measurements on dense films and bulk glasses of oxides and oxynitrides, this method's mean error, and its root-mean-square error in a change, were: density 1% low and 5% (45 cases); Young's modulus 18% low and 21% (29 cases); index 1% high and 3% (34 cases); dielectric constant κ 3% low and 37% (76 cases); Tauc gap 13% low and 23% (31 cases, and 1 with no value). Over amorphous materials of all sorts, they were 1% high and 2% for 50 bond lengths, and 1% high and 13% for 53 coordination numbers. No formation energy or thermal conductivity was compared.", "properties": {"density": {"bar": "met", "least_change_taken_as_resolved": "12%"}, "Young's modulus": {"bar": "missed, with an error in a change of 21% (23% among films), against a bar of 11% and 64% for predicting no change", "least_change_taken_as_resolved": "26%"}, "refractive index": {"bar": "missed, with an error in a change of 4.1% among films, against a bar of 3.5% and 19% for predicting no change", "least_change_taken_as_resolved": "7%"}, "dielectric constant κ": {"bar": "missed, with an error in a change of 37% (45% among films), against a bar of 15% and 90% for predicting no change", "least_change_taken_as_resolved": "57%"}, "Tauc gap": {"bar": "missed, with an error in a change of 23%, against a bar of 9% and 39% for predicting no change", "least_change_taken_as_resolved": "26%"}, "mean bond length": {"bar": "missed, with an error in a change of 2.7% among films, against a bar of 2% and 22% for predicting no change", "least_change_taken_as_resolved": "4%"}, "mean coordination number": {"bar": "missed, with an error in a change of 13% (15% among films), against a bar of 10% and 69% for predicting no change", "least_change_taken_as_resolved": "17%"}}}, "atoms_in_the_cell": {"Bi": 4, "La": 6, "Nb": 20, "O": 67, "Si": 1}, "density_g_per_cm3": 5.512, "youngs_modulus_gpa": 81.923, "mean_coordination": 6.258, "mean_bond_length_angstrom": 2.173, "formation_energy_ev_per_atom": -2.919, "bulk_modulus_gpa": 68.396, "shear_modulus_gpa": 31.5, "failures": [], "structure_from_the_learned_potential": {"cubic_cell_side_angstrom": 11.201, "positions_angstrom": {"Bi": [[10.448, 2.785, 1.216], [1.393, 2.567, 4.717], [2.421, 4.845, 10.778], [0.478, 7.525, 4.312]], "La": [[7.074, 4.638, 0.686], [8.149, 11.003, 8.669], [0.902, 8.178, 8.83], [5.93, 4.985, 5.181], [6.577, 9.741, 5.376], [4.251, 9.974, 9.984]], "Nb": [[1.932, 8.455, 1.385], [4.357, 2.238, 10.539], [2.445, 1.214, 1.525], [8.102, 6.572, 8.262], [7.456, 7.452, 2.924], [2.612, 5.449, 6.677], [0.035, 0.667, 9.826], [0.029, 4.62, 8.403], [9.506, 4.532, 4.094], [10.146, 6.29, 1.176], [8.931, 2.414, 6.433], [10.294, 10.578, 5.94], [9.734, 9.709, 2.437], [5.267, 1.499, 3.312], [4.789, 7.21, 0.967], [5.359, 1.471, 7.066], [3.192, 10.209, 3.828], [5.05, 6.653, 8.924], [7.5, 8.73, 11.033], [2.051, 0.055, 7.065]], "O": [[7.468, 1.854, 7.413], [3.187, 1.07, 3.622], [9.541, 7.578, 2.724], [5.5, 3.257, 3.453], [1.077, 1.192, 8.327], [10.681, 4.671, 2.541], [0.84, 0.666, 5.518], [2.972, 6.71, 1.245], [8.008, 5.494, 3.251], [4.401, 5.616, 7.444], [1.83, 8.901, 10.818], [0.139, 9.322, 1.68], [0.411, 9.698, 6.874], [4.692, 5.713, 10.777], [5.43, 3.228, 6.654], [0.403, 3.756, 9.964], [5.99, 2.853, 11.118], [3.605, 7.733, 9.014], [2.509, 10.066, 8.385], [3.931, 8.933, 1.057], [1.798, 7.028, 6.26], [8.04, 3.629, 5.229], [3.013, 10.135, 5.662], [8.363, 8.312, 9.386], [2.888, 3.002, 0.725], [0.705, 6.932, 2.188], [3.185, 0.646, 10.853], [1.046, 2.165, 2.593], [2.258, 10.543, 2.015], [6.705, 10.309, 10.434], [2.405, 8.491, 3.472], [10.073, 6.195, 8.408], [3.31, 4.893, 5.107], [4.953, 10.07, 3.577], [4.515, 1.271, 1.563], [8.77, 2.805, 2.715], [5.537, 0.886, 5.197], [1.204, 4.104, 6.893], [6.16, 10.786, 7.394], [6.43, 8.46, 1.607], [10.645, 9.73, 4.247], [8.241, 6.89, 0.764], [5.776, 6.145, 2.181], [3.565, 3.576, 9.494], [5.014, 1.231, 9.047], [11.027, 6.866, 10.947], [8.777, 9.691, 6.544], [7.019, 0.858, 2.893], [7.775, 5.943, 6.632], [1.616, 5.811, 8.698], [9.788, 3.569, 7.64], [7.074, 5.559, 9.39], [6.469, 7.428, 4.492], [10.482, 3.012, 4.942], [9.623, 0.447, 2.434], [9.881, 0.842, 7.16], [10.687, 10.176, 9.46], [8.85, 9.642, 0.753], [0.78, 0.973, 0.344], [8.035, 9.291, 3.493], [5.722, 7.892, 10.52], [3.4, 1.314, 6.852], [8.779, 0.909, 4.861], [9.605, 1.444, 10.015], [9.397, 4.632, 0.406], [10.338, 5.821, 5.039], [6.293, 7.626, 7.935]], "Si": [[8.524, 1.29, 3.291]]}}, "structure_relaxed_by_dft": {"cubic_cell_side_angstrom": 11.171, "positions_angstrom": {"Bi": [[10.43, 2.767, 1.222], [1.421, 2.58, 4.73], [2.397, 4.853, 10.768], [0.489, 7.529, 4.31]], "La": [[7.069, 4.615, 0.711], [8.146, 10.961, 8.662], [0.908, 8.145, 8.766], [5.911, 4.979, 5.141], [6.513, 9.671, 5.414], [4.254, 9.951, 9.94]], "Nb": [[1.919, 8.443, 1.364], [4.334, 2.238, 10.523], [2.428, 1.213, 1.524], [8.086, 6.564, 8.227], [7.434, 7.443, 2.916], [2.592, 5.425, 6.665], [0.054, 0.661, 9.806], [0.024, 4.595, 8.399], [9.489, 4.526, 4.095], [10.14, 6.289, 1.18], [8.91, 2.413, 6.425], [10.248, 10.555, 5.915], [9.693, 9.686, 2.419], [5.262, 1.461, 3.288], [4.768, 7.188, 0.961], [5.345, 1.474, 7.049], [3.195, 10.175, 3.816], [5.052, 6.617, 8.89], [7.479, 8.698, 11.007], [2.04, 0.066, 7.034]], "O": [[7.442, 1.839, 7.4], [3.182, 1.069, 3.607], [9.518, 7.583, 2.717], [5.496, 3.225, 3.429], [1.085, 1.198, 8.301], [10.667, 4.649, 2.543], [0.836, 0.65, 5.486], [2.956, 6.684, 1.229], [7.995, 5.492, 3.243], [4.396, 5.607, 7.399], [1.829, 8.871, 10.768], [0.141, 9.301, 1.676], [0.394, 9.667, 6.848], [4.674, 5.693, 10.751], [5.437, 3.232, 6.648], [0.386, 3.725, 9.968], [5.971, 2.852, 11.092], [3.594, 7.687, 8.995], [2.522, 10.036, 8.343], [3.932, 8.92, 1.055], [1.773, 7.013, 6.268], [8.015, 3.627, 5.22], [3.018, 10.093, 5.645], [8.345, 8.3, 9.355], [2.887, 3.004, 0.748], [0.71, 6.9, 2.183], [3.148, 0.641, 10.82], [1.036, 2.176, 2.6], [2.25, 10.504, 2.014], [6.69, 10.284, 10.409], [2.429, 8.445, 3.45], [10.06, 6.187, 8.386], [3.269, 4.87, 5.083], [4.96, 10.071, 3.547], [4.5, 1.251, 1.532], [8.734, 2.816, 2.73], [5.542, 0.879, 5.186], [1.187, 4.076, 6.876], [6.125, 10.747, 7.404], [6.404, 8.46, 1.604], [10.619, 9.701, 4.226], [8.206, 6.893, 0.78], [5.773, 6.137, 2.18], [3.537, 3.567, 9.468], [4.975, 1.232, 9.019], [11.002, 6.859, 10.909], [8.737, 9.656, 6.526], [7.013, 0.838, 2.86], [7.759, 5.938, 6.593], [1.624, 5.773, 8.689], [9.738, 3.576, 7.639], [7.052, 5.548, 9.357], [6.432, 7.401, 4.482], [10.46, 3.006, 4.95], [9.619, 0.462, 2.429], [9.876, 0.843, 7.155], [10.672, 10.141, 9.427], [8.84, 9.639, 0.726], [0.775, 0.964, 0.37], [8.001, 9.282, 3.491], [5.709, 7.86, 10.489], [3.381, 1.332, 6.795], [8.765, 0.909, 4.858], [9.588, 1.428, 9.986], [9.373, 4.646, 0.416], [10.3, 5.827, 5.046], [6.282, 7.62, 7.895]], "Si": [[8.504, 1.291, 3.285]]}}, "run_times": ["melt and quench on the learned potential PET-MAD-S 1.6 (with VASP's single points, to correct its pressure), 6 runs (98 to 102 atoms): 5,973 to 7,941 s each on 4 vCPUs (AMD EPYC).", "r²SCAN+rVV10 relaxation in VASP, 6 runs (98 to 102 atoms): 466 to 3,952 s each on 16 vCPUs (AMD EPYC, Intel Xeon).", "r²SCAN response to a field in VASP, 4 runs (98 to 102 atoms): 1,937 to 4,848 s each on 16 vCPUs (AMD EPYC, Intel Xeon).", "r²SCAN response to a field in VASP (again, by damped steps, as the Born charges had missed their sum rule), 3 runs (98 to 102 atoms): 4,128 to 6,035 s each on 16 vCPUs (AMD EPYC).", "r²SCAN+rVV10 force constants in VASP, 4 runs (98 to 102 atoms): 423 to 1,045 s each on 16 vCPUs (AMD EPYC).", "r²SCAN+rVV10 elastic constants in VASP, 6 runs (98 to 102 atoms): 1,065 to 1,895 s each on 16 vCPUs (AMD EPYC, Intel Xeon).", "HSE06 levels in VASP, 4 runs (98 to 102 atoms): 321 to 432 s each on 16 vCPUs (AMD EPYC, Intel Xeon).", "r²SCAN optical spectrum in VASP, 4 runs (98 to 102 atoms): 701 to 1,316 s each on 16 vCPUs (AMD EPYC, Intel Xeon)."]}